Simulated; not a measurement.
{"formula": "Fe3Ni4Ir", "space_group": "C2/m", "property": "electric field gradients and quadrupole couplings", "method": {"name": "r²SCAN", "program": "our DFT code", "known_error": "These runs use our DFT code's usual PAW data, as the ground state did."}, "notes": ["The gradients are for atoms at rest. Vzz is the tensor's principal value of largest size. A coupling is the size of eQVzz/h, for the isotope's tabulated quadrupole moment Q (Stone, IAEA, INDC(NDS)-0833, 2021). A site's number counts its element's sites in the structure's order.", "Spin–orbit coupling is left out, which can move the gradients at and beside Ir. In our tests it moved some heavy elements' by next to nothing, and Bi's in Bi₂Se₃ by over half.", "The gradients are those of the magnetic state, whose order, uneven filling of the orbitals or slight distortion can give a site a gradient or an asymmetry that the structure's symmetry forbids. Where it makes a site's atoms differ, the largest is given. An NQR line leaves out the hyperfine field of that order, which would split it.", "The remaining notes are on the crystal's structure and ground state.", "r²SCAN puts the magnetic metals Cr, Fe and Co too low in energy beside many of their compounds, so one that has been made can seem unstable, most of all where that element is among its competing phases.", "The magnetic orders were compared without spin–orbit coupling, which is strong on Ir, and can change which is lowest.", "r²SCAN can give a metal moments that are too large, or that the real one lacks, and can choose the wrong order."], "values": {"sites": {"Fe1": {"Vzz_1e21_V_per_m2": 6.02, "asymmetry": 0.21}, "Fe2": {"Vzz_1e21_V_per_m2": 3.05, "asymmetry": 0.04}, "Ni1": {"Vzz_1e21_V_per_m2": -1.84, "asymmetry": 0.44, "isotope": "61Ni", "quadrupole_coupling_size_MHz": 7.2, "highest_NQR_line_MHz": 3.72}, "Ni2": {"Vzz_1e21_V_per_m2": -1.8, "asymmetry": 0.16, "isotope": "61Ni", "quadrupole_coupling_size_MHz": 7.06, "highest_NQR_line_MHz": 3.55}, "Ir": {"Vzz_1e21_V_per_m2": 4.99, "asymmetry": 0.68, "Vzz_axis": "along b", "isotope": "191Ir", "quadrupole_coupling_size_MHz": 98.5, "highest_NQR_line_MHz": 52.9}}}, "structure": {"cell": {"a": 8.079, "b": 3.586, "c": 7.158, "beta": 116.43}, "sites": [["Fe", "2a", 0, 0, 0], ["Fe", "4i", 0.4968, 0, 0.2451], ["Ni", "4i", 0.2471, 0, 0.372], ["Ni", "4i", 0.2532, 0, 0.8774], ["Ir", "2c", 0, 0, 0.5]], "relaxed_in": "r²SCAN", "starting_structure": "a calculated one from the Alexandria database"}, "ground_state": {"method": "r²SCAN", "program": "our DFT code", "energy_above_hull_meV_per_atom": 42, "magnetic_order": "ferromagnetic"}, "notes_on_the_results": {"notes": ["By Löwdin's projections in our DFT code, Ir's d orbitals hold 8.17 electrons, and dxy + dx²−y² − (dxz + dyz)/2 − dz² is +0.01, with z along the axis of Vzz. These counts move charge from anions to cations, so they compare only between sites with like neighbours, and to about 0.03 electron. A positive imbalance makes Vzz more positive, but uneven p orbitals, which aren't counted, often outweigh it.", "The gradient at Ir is less sure than the known error says.", "The gradient at Ni1 and Ni2 is less sure than the known error says. In our repeats of gradients over 0.3 × 10²¹ V/m² that passed our other checks, our DFT code's and VASP's sizes differed by over a quarter at 17 of 48 sites of Ni, against 4% of the sites of most other elements.", "At Fe1, Fe2, Ni1 and Ni2, a coarser mesh of k-points may change the gradient by up to a quarter, or by 0.04 × 10²¹ V/m² where it is small."]}, "run_times": {"this_property": ["Our DFT code, r²SCAN single point with electric field gradients (8 atoms, 4,320 k-points, spin-polarised): 2.0 min on 16 vCPUs (Intel Xeon).", "Our DFT code, r²SCAN single point with electric field gradients on a coarser k-mesh as a check (8 atoms, 2,100 k-points, spin-polarised): 76 s on 16 vCPUs (Intel Xeon).", "Our DFT code, r²SCAN single point (8 atoms, 960 k-points, spin-polarised): 61 s on 16 vCPUs (AMD EPYC).", "Together these used 69 vCPU-minutes."]}}